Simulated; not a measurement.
{"material": "amorphous Si₇₃Ca₂₇ oxide", "family": "silicate glasses and oxynitrides", "design": {"base": "Si", "second": "Ca", "second_percent": 27, "third": null, "third_percent": 0, "fourth": null, "fourth_percent": 0, "nitrogen": 0}, "nominal_atomic_percent": {"Ca": 9.89, "O": 63.37, "Si": 26.74}, "method": "One cell of this glass, which learned potentials quenched from the melt and DFT then relaxed. One cell's values scatter about the glass's. Springs kept the hot anions from pairing. So fast a quench leaves more disorder than a real glass has, and the composition may really crystallise or unmix. VASP then calculated the cells in r²SCAN+rVV10 at one k-point, without spin. A cell counts as relaxed if no force is over 0.15 eV/Å. A learned potential proposes how the ions follow a strain or a field, and directions in which it slides are pinned. That can leave one cell's modulus a fifth too high. The moduli are Voigt's averages, an upper bound. Neighbours are counted within 1.32 times the cation's usual distance to its three nearest anions, and their means are over the cations. The mean bond length averages each kind of bond's median. The formation energy is from the elements' crystals and molecules, whose runs had their own cutoff and k-meshes, with no correction. The electrons' responses are plain r²SCAN's. The spectrum is of independent electrons on a finer mesh, with the empty bands raised by HSE06's shift. Tauc's line is fitted where α is 30,000 to 200,000 per cm, and no gap is given where it ends well below the cells' lowest transitions. The index is at 633 nm, from ε∞ in a finite field, with that spectrum's dispersion.", "check_against_measurements": {"summary": "Against measurements on dense films and bulk glasses of oxides and oxynitrides, this method's mean error, and its root-mean-square error in a change, were: density 1% low and 5% (45 cases); Young's modulus 18% low and 21% (29 cases); index 1% high and 3% (34 cases); dielectric constant κ 3% low and 37% (76 cases); Tauc gap 13% low and 23% (31 cases, and 1 with no value). Over amorphous materials of all sorts, they were 1% high and 2% for 50 bond lengths, and 1% high and 13% for 53 coordination numbers. No formation energy or thermal conductivity was compared.", "properties": {"density": {"bar": "met", "least_change_taken_as_resolved": "12%"}, "Young's modulus": {"bar": "missed, with an error in a change of 21% (23% among films), against a bar of 11% and 64% for predicting no change", "least_change_taken_as_resolved": "26%"}, "refractive index": {"bar": "missed, with an error in a change of 4.1% among films, against a bar of 3.5% and 19% for predicting no change", "least_change_taken_as_resolved": "7%"}, "dielectric constant κ": {"bar": "missed, with an error in a change of 37% (45% among films), against a bar of 15% and 90% for predicting no change", "least_change_taken_as_resolved": "57%"}, "Tauc gap": {"bar": "missed, with an error in a change of 23%, against a bar of 9% and 39% for predicting no change", "least_change_taken_as_resolved": "26%"}, "mean bond length": {"bar": "missed, with an error in a change of 2.7% among films, against a bar of 2% and 22% for predicting no change", "least_change_taken_as_resolved": "4%"}, "mean coordination number": {"bar": "missed, with an error in a change of 13% (15% among films), against a bar of 10% and 69% for predicting no change", "least_change_taken_as_resolved": "17%"}}}, "atoms_in_the_cell": {"Ca": 10, "O": 64, "Si": 27}, "density_g_per_cm3": 2.582, "youngs_modulus_gpa": 73.255, "mean_coordination": 4.622, "mean_bond_length_angstrom": 1.926, "formation_energy_ev_per_atom": -3.076, "static_dielectric_constant": 6.582, "refractive_index": 1.566, "tauc_gap_ev": 6.463, "bulk_modulus_gpa": 41.909, "shear_modulus_gpa": 30.304, "electronic_dielectric_constant": 2.418, "hse06_gap_between_levels_at_gamma_ev": 5.483, "failures": [], "structure_from_the_learned_potential": {"cubic_cell_side_angstrom": 11.231, "positions_angstrom": {"Ca": [[7.793, 8.394, 0.816], [6.218, 11.099, 7.502], [8.283, 4.194, 5.601], [2.672, 8.869, 7.695], [3.426, 0.676, 5.336], [2.018, 10.069, 2.994], [6.13, 5.172, 2.471], [11.019, 7.8, 0.074], [11.228, 4.465, 0.995], [8.501, 5.096, 10.279]], "O": [[8.718, 1.2, 9.702], [6.135, 4.245, 6.535], [2.412, 4.943, 6.395], [1.468, 6.166, 0.642], [2.525, 7.795, 10.131], [2.934, 9.621, 5.366], [0.655, 7.121, 7.931], [4.03, 5.697, 11.012], [9.316, 7.612, 7.533], [3.106, 10.294, 10.051], [5.606, 4.806, 8.984], [9.154, 10.6, 3.765], [5.148, 0.856, 9.653], [9.865, 9.583, 1.476], [1.053, 2.99, 2.122], [7.344, 6.658, 9.098], [9.068, 0.778, 1.011], [3.983, 10.976, 7.655], [11.168, 1.659, 8.921], [1.412, 2.462, 6.86], [1.43, 9.319, 0.742], [6.949, 2.046, 0.054], [10.404, 0.409, 5.759], [5.943, 0.742, 5.564], [7.142, 8.964, 7.887], [6.589, 0.959, 2.941], [2.576, 1.452, 9.092], [8.166, 4.651, 7.825], [1.649, 0.936, 3.915], [8.87, 8.544, 10.057], [4.834, 0.849, 0.975], [0.001, 9.114, 6.475], [1.175, 11.179, 7.415], [8.94, 7.968, 3.241], [10.4, 1.82, 3.538], [0.159, 9.029, 3.617], [3.972, 2.727, 5.83], [9.152, 6.462, 1.154], [8.106, 5.435, 3.555], [3.555, 7.196, 5.727], [4.392, 5.005, 4.543], [8.275, 1.698, 4.879], [10.814, 6.7, 5.529], [4.259, 8.31, 3.443], [6.046, 9.848, 1.934], [0.162, 4.543, 7.737], [3.977, 8.793, 0.884], [6.054, 7.295, 1.794], [10.656, 5.867, 9.964], [10.664, 5.778, 3.094], [6.347, 6.608, 6.833], [4.625, 8.202, 8.227], [5.521, 8.892, 5.816], [0.207, 4.231, 5.169], [1.985, 5.375, 9.4], [0.382, 0.398, 1.769], [9.894, 10.713, 8.088], [9.359, 3.272, 0.106], [6.19, 3.144, 4.29], [10.727, 10.885, 10.574], [4.14, 11.076, 3.279], [1.858, 6.015, 4.114], [6.502, 4.888, 0.28], [4.635, 3.169, 10.833]], "Si": [[9.575, 0.794, 4.426], [8.547, 1.922, 11.197], [0.692, 1.66, 2.876], [3.699, 0.265, 9.129], [1.1, 4.005, 6.533], [5.355, 0.089, 2.322], [0.304, 5.715, 4.447], [3.085, 5.767, 5.163], [2.537, 6.217, 10.697], [6.678, 1.555, 4.436], [2.74, 9.099, 11.12], [5.069, 8.505, 2.041], [5.396, 1.769, 11.016], [5.079, 3.731, 5.434], [10.384, 11.063, 0.922], [4.101, 8.603, 5.037], [5.836, 8.08, 7.244], [1.311, 1.45, 8.105], [10.958, 10.641, 6.857], [6.69, 5.332, 7.852], [8.22, 7.963, 8.716], [10.751, 7.614, 6.855], [10.109, 0.494, 9.335], [9.93, 9.276, 3.162], [9.134, 6.384, 2.777], [5.236, 4.692, 10.558], [0.509, 5.698, 8.818]]}}, "structure_relaxed_by_dft": {"cubic_cell_side_angstrom": 11.197, "positions_angstrom": {"Ca": [[7.771, 8.369, 0.802], [6.215, 11.081, 7.494], [8.293, 4.189, 5.597], [2.663, 8.844, 7.678], [3.42, 0.683, 5.329], [2.001, 10.043, 2.998], [6.095, 5.135, 2.477], [10.987, 7.771, 0.088], [0.003, 4.446, 0.97], [8.474, 5.073, 10.248]], "O": [[8.66, 1.179, 9.679], [6.136, 4.229, 6.523], [2.396, 4.937, 6.38], [1.468, 6.156, 0.652], [2.493, 7.776, 10.087], [2.906, 9.605, 5.347], [0.655, 7.09, 7.893], [4.029, 5.708, 10.975], [9.281, 7.583, 7.494], [3.099, 10.265, 10.023], [5.594, 4.795, 8.952], [9.135, 10.566, 3.768], [5.135, 0.855, 9.635], [9.84, 9.542, 1.477], [1.072, 2.996, 2.102], [7.322, 6.645, 9.068], [9.045, 0.766, 1.018], [3.974, 10.952, 7.627], [11.105, 1.661, 8.881], [1.41, 2.436, 6.829], [1.418, 9.298, 0.745], [6.918, 2.041, 0.084], [10.395, 0.434, 5.744], [5.926, 0.754, 5.556], [7.126, 8.949, 7.863], [6.579, 0.953, 2.93], [2.56, 1.461, 9.08], [8.164, 4.641, 7.805], [1.649, 0.941, 3.915], [8.857, 8.534, 10.025], [4.794, 0.856, 0.989], [11.192, 9.082, 6.433], [1.17, 11.122, 7.425], [8.904, 7.935, 3.243], [10.373, 1.832, 3.511], [0.164, 8.975, 3.612], [3.948, 2.737, 5.816], [9.119, 6.448, 1.139], [8.08, 5.399, 3.54], [3.534, 7.193, 5.73], [4.4, 5.016, 4.544], [8.258, 1.705, 4.865], [10.768, 6.655, 5.499], [4.253, 8.273, 3.436], [6.027, 9.814, 1.907], [0.152, 4.51, 7.707], [3.963, 8.738, 0.874], [6.052, 7.26, 1.793], [10.621, 5.848, 9.934], [10.636, 5.755, 3.062], [6.334, 6.596, 6.798], [4.616, 8.177, 8.221], [5.5, 8.885, 5.802], [0.214, 4.197, 5.129], [1.978, 5.342, 9.373], [0.39, 0.395, 1.77], [9.839, 10.67, 8.05], [9.335, 3.258, 0.105], [6.173, 3.145, 4.271], [10.698, 10.848, 10.532], [4.139, 11.019, 3.292], [1.865, 5.996, 4.089], [6.488, 4.867, 0.287], [4.602, 3.17, 10.802]], "Si": [[9.559, 0.805, 4.41], [8.514, 1.91, 11.177], [0.704, 1.668, 2.861], [3.685, 0.274, 9.102], [1.095, 3.977, 6.502], [5.34, 0.084, 2.318], [0.31, 5.686, 4.413], [3.08, 5.764, 5.157], [2.528, 6.2, 10.661], [6.666, 1.559, 4.421], [2.726, 9.072, 11.084], [5.056, 8.466, 2.032], [5.366, 1.773, 10.997], [5.071, 3.728, 5.425], [10.364, 11.019, 0.918], [4.081, 8.593, 5.023], [5.819, 8.064, 7.224], [1.297, 1.442, 8.089], [10.923, 10.606, 6.832], [6.684, 5.325, 7.827], [8.204, 7.951, 8.686], [10.717, 7.583, 6.816], [10.055, 0.484, 9.298], [9.9, 9.24, 3.159], [9.102, 6.356, 2.762], [5.221, 4.685, 10.525], [0.504, 5.671, 8.781]]}}, "run_times": ["melt and quench on the learned potential PET-MAD-S 1.6 (with VASP's single points, to correct its pressure), 6 runs (101 atoms): 3,902 to 9,872 s each on 4 vCPUs (AMD EPYC, Intel Xeon).", "r²SCAN+rVV10 relaxation in VASP, 6 runs (101 atoms): 235 to 771 s each on 16 vCPUs (AMD EPYC, Intel Xeon).", "r²SCAN response to a field in VASP, 4 runs (101 atoms): 751 to 2,010 s each on 16 vCPUs (AMD EPYC, Intel Xeon).", "r²SCAN+rVV10 force constants in VASP, 4 runs (101 atoms): 552 to 826 s each on 16 vCPUs (AMD EPYC).", "r²SCAN+rVV10 elastic constants in VASP, 6 runs (101 atoms): 767 to 1,436 s each on 16 vCPUs (AMD EPYC, Intel Xeon).", "HSE06 levels in VASP, 4 runs (101 atoms): 152 to 303 s each on 16 vCPUs (AMD EPYC, Intel Xeon).", "r²SCAN optical spectrum in VASP, 4 runs (101 atoms): 386 to 849 s each on 16 vCPUs (AMD EPYC, Intel Xeon).", "r²SCAN response to a field in VASP (again, by damped steps, as the Born charges had missed their sum rule), 2 runs (101 atoms): 1,971 to 3,770 s each on 16 vCPUs (AMD EPYC)."]}